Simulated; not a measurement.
{"formula": "Cs2AcPuO6", "space_group": "Fm-3m", "property": "electric field gradients and quadrupole couplings", "method": {"name": "r²SCAN+U (U = 1 eV on Pu)", "program": "dft", "known_error": "In our tests on 74 crystals, none a known magnet or with a U, 83 quadrupole couplings lay typically 10% from the measured ones, but small ones can be far off, and in four salts with nearly degenerate d orbitals Fe's Mössbauer splittings were mostly 1.6 to 3 times too large."}, "notes": ["The gradients are for atoms at rest. Vzz is the tensor's principal value of largest size. A coupling is the size of eQVzz/h, for the isotope's tabulated quadrupole moment Q (Stone, IAEA, INDC(NDS)-0833, 2021).", "Spin–orbit coupling is left out, which can move the gradients at and beside Pu. In our tests it moved some heavy elements' by next to nothing, and Bi's in Bi₂Se₃ by over half.", "We haven't compared a gradient at Ac with measurement, so the known error doesn't cover it.", "The gradients are those of the magnetic state, whose order, uneven filling of the orbitals or slight distortion can give a site a gradient or an asymmetry that the structure's symmetry forbids. Where it makes a site's atoms differ, the largest is given. An NQR line leaves out the hyperfine field of that order, which would split it.", "The remaining notes are on the crystal's structure and ground state.", "With spin–orbit coupling a gap in r²SCAN+U is usually too narrow, so it needn't be nearer the real one than the gap without.", "r²SCAN+U can choose the wrong magnetic order, or give one to a crystal that really has none."], "caution": "The crystal's structure or ground state is in some doubt; see the notes after the results.", "structure": {"cell": {"a": 9.059}, "sites": [["Cs", "8c", 0.25, 0.25, 0.25], ["Ac", "4a", 0, 0, 0], ["Pu", "4b", 0.5, 0.5, 0.5], ["O", "24e", 0.2771, 0, 0]], "relaxed_in": "r²SCAN+U (U = 1 eV on Pu)", "starting_structure": "a calculated one from the Alexandria database"}, "values": {"sites": {"Cs": {"Vzz_1e21_V_per_m2": 0.0}, "Ac": {"Vzz_1e21_V_per_m2": -0.035, "asymmetry": 0.0}, "Pu": {"Vzz_1e21_V_per_m2": 0.0}, "O": {"Vzz_1e21_V_per_m2": 5.23, "asymmetry": 0.0, "Vzz_axis": "along ⟨100⟩ (towards a neighbouring Pu)", "isotope": "17O", "quadrupole_coupling_size_MHz": 3.24, "highest_NQR_line_MHz": 0.971}}}, "ground_state": {"method": "r²SCAN+U", "program": "dft", "energy_above_hull_meV_per_atom": 9, "magnetic_order": "antiferromagnetic"}, "notes_on_the_results": {"notes": ["Among the atoms of O, Vzz lies along 3 different directions.", "By Löwdin's projections, O's p orbital along the axis of Vzz holds 1.46 electrons, and the two across it 1.62 each on average. These counts move charge from anions to cations, so they compare only between sites with like neighbours, and to about 0.03 electron. In our tests an imbalance of under 0.2 electron followed the gradient poorly.", "The remaining notes are on the crystal's structure and ground state.", "The ground state's moments on plutonium are the spins alone, without the orbital moments that spin–orbit coupling brings. The real moments on plutonium, and their order, may be quite different, or they may vanish.", "The electrons with a U may settle in several states, and this is the lowest that a search found in this cell."]}, "run_times": {"this_property": ["r²SCAN+U single point with electric field gradients (20 atoms, 108 k-points, spin-polarised): 15 s on 16 vCPUs (AMD EPYC).", "r²SCAN+U single point (20 atoms, 108 k-points, spin-polarised): 26 s on 16 vCPUs (Intel Xeon).", "Together these used 11 vCPU-minutes."]}}